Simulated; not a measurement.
{"formula": "La4AgAuN", "space_group": "Cmcm", "property": "orbital make-up of the electronic states", "method": {"name": "r²SCAN, with Löwdin's projections of the states", "program": "our DFT code", "known_error": "In our tests on 61 crystals, our DFT code and VASP agreed within 0.05 eV on a centre and 1 point on a share nine times in ten, but another choice of orbitals often changes a share by 10 to 60% of itself, and typically moves a centre by 0.1 eV, or by 0.3 for an early metal's d and 0.7 for a metal's p."}, "notes": ["Our DFT code projects the states on free atoms' orbitals, made orthogonal by Löwdin's method, and our own script averages over energy, so counts and shares are approximate.", "A shell's centre is the mean energy of the middle 80% of its filled states, over all its element's atoms, and its marks are the means around their 10% and 90% points. Its count includes its share of the bonds, so a formally empty shell has one too.", "What a shell has below the lowest energy that is counted, as in the 2s bands of N, O and F, is left out, so its count can be short.", "Energies are from the Fermi level, and states are counted down to −12 eV. A shell may have gaps between its marks, so its centre is a mean and needn't be a level. Weight in a distant band can pull a mark far out, and the centre too.", "Densities of states are of both spins, and are converged to about 5%, except beside narrow peaks and in dips. Those at the Fermi level are averaged over about 0.1 eV, so beside a steep edge they take in its tail.", "The rest of the states lies in shells that aren't named, such as most elements' outer s, or in no orbital, as between the atoms. Most metals' empty p shells aren't projected on, so their neighbours' counts and shares take in part of that weight.", "The d shell of La is wide enough to take in part of the neighbours' states, so its weight in the filled states and at the Fermi level can be too high.", "The f shell of La is empty in the free atom, so its count is mixed in from other states, and its weight in the filled states and at the Fermi level depends much on the projection.", "These states are calculated without spin–orbit coupling, which would split Au 5d."], "values": {"filled_shells": {"La 5d": {"electrons_per_atom": 2.0, "centre_eV": -1.63, "lower_mark_eV": -4.6, "upper_mark_eV": -0.2}, "La 4f": {"electrons_per_atom": 0.2, "centre_eV": -2.01, "lower_mark_eV": -4.6, "upper_mark_eV": -0.2}, "Ag 4d": {"electrons_per_atom": 9.7, "centre_eV": -5.08, "lower_mark_eV": -5.3, "upper_mark_eV": -4.9}, "Au 5d": {"electrons_per_atom": 9.5, "centre_eV": -4.77, "lower_mark_eV": -5.0, "upper_mark_eV": -4.5}, "N 2p": {"electrons_per_atom": 3.9, "centre_eV": -2.96, "lower_mark_eV": -3.9, "upper_mark_eV": -1.9}}, "states_at_the_fermi_level_per_eV_per_atom": 0.94, "mean_states_per_eV_per_atom_in_ranges_from_the_fermi_level": {"−1.5 to 0 eV": 0.66, "−0.3 to 0 eV": 0.99, "0 to 0.3 eV": 0.81, "0 to 1.5 eV": 0.89}, "shares_at_the_fermi_level_percent": {"La 5d": 76, "La 4f": 5, "Au 5d": 2, "Ag 4d": 1, "N 2p": 1, "the rest": 15}, "states_at_the_fermi_level_per_eV_per_atom_of_its_element": {"La 5d": 1.25, "La 4f": 0.09, "Ag 4d": 0.076, "Au 5d": 0.11, "N 2p": 0.066}}, "structure": {"cell": {"a": 7.212, "b": 14.986, "c": 7.213}, "sites": [["La", "4c", 0, 0.0713, 0.25], ["La", "4c", 0, 0.4237, 0.25], ["La", "8d", 0.25, 0.25, 0], ["Ag", "4c", 0, 0.6213, 0.25], ["Au", "4c", 0, 0.8759, 0.25], ["N", "4c", 0, 0.2535, 0.25]], "relaxed_in": "r²SCAN", "starting_structure": "a calculated one from the Alexandria database"}, "ground_state": {"method": "r²SCAN", "program": "our DFT code", "energy_above_hull_meV_per_atom": 67, "magnetic_order": "none"}, "notes_on_the_results": {"notes": ["Within 1.5 eV of the Fermi level the density of states, per eV and atom and averaged over about 0.1 eV, is highest (2.13) at the upper end of that range. Within 1.5 eV of the Fermi level it is lowest (0.085) at the lower end of that range."]}, "run_times": {"this_property": ["Our DFT code, r²SCAN single point with density of states (14 atoms, 180 k-points, 900-point k-mesh for the density of states): 99 s on 16 vCPUs (Intel Xeon)."]}}